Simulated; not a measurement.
{"formula": "K2CeBr4F2", "space_group": "C2/m", "property": "refractive index and optical absorption", "method": {"name": "r²SCAN+rVV10 by independent particles, moved to HSE06's gap, without excitons, local fields, phonons or spin–orbit coupling", "program": "dft", "known_error": "In our tests on 54 crystals with direct gaps over 1.2 eV, it missed the refractive index measured below the gap by 3% on average, while Abbe numbers were about a quarter too high, and absorption near the edge was often only half the measured."}, "notes": ["The onsets share the error of HSE06's gap. In our three tests on gaps that end in an empty f level, HSE06 without spin–orbit coupling lay 0 to 1.1 eV above the measured optical gap.", "Coordinates of k are in the reciprocal axes of the conventional cell.", "The remaining notes are on the crystal's structure and ground state.", "The gap of a halide in r²SCAN+rVV10 is typically 25 to 35% too narrow, by our tests."], "caution": "Some of these results are doubtful; see the notes after them.", "values": {"refractive_index_at_long_wavelengths": 1.82, "electronic_permittivity": 3.32, "refractive_index_at_589_nm": 1.95, "refractive_index_at_589_nm_by_polarisation": {"at 47° from c": 1.76, "at 36° from a": 1.99, "along b": 2.07}, "birefringence_at_long_wavelengths": 0.201, "birefringence_at_589_nm": 0.311, "abbe_number": null, "onset_of_direct_absorption_at_1_per_μm_eV": 2.46, "onset_above_band_gap_eV": 0.23, "onset_of_direct_absorption_at_10_per_μm_eV": 2.91, "direct_absorption_at_589_nm_per_μm": 0, "efficiency_of_an_ideal_solar_cell_0.5_μm_thick_by_direct_absorption_percent": 12.3}, "structure": {"cell": {"a": 11.665, "b": 7.83, "c": 5.645, "beta": 101.23}, "sites": [["K", "4i", 0.3268, 0, 0.6743], ["Ce", "2a", 0, 0, 0], ["Br", "8j", 0.1091, 0.2634, 0.7864], ["F", "4i", 0.142, 0, 0.2906]], "relaxed_in": "r²SCAN+rVV10", "starting_structure": "a calculated one from the Alexandria database"}, "ground_state": {"method": "r²SCAN+rVV10", "program": "dft", "energy_above_hull_meV_per_atom": 85, "magnetic_order": "none"}, "notes_on_the_results": {"notes": ["Every transition is moved up by 1.15 eV, which makes the least direct gap 2.26 eV, as in HSE06. The band gap in HSE06 is 2.23 eV, and without phonons nothing is absorbed between the two.", "The transition across r²SCAN+rVV10's least direct gap, at the zone-boundary point k = (0, 0, 0.5), is forbidden or nearly so: its Kane energy 2|p|²/m is under 0.01 eV. No transition at that point up to 3.0 eV higher has a mean Kane energy of 1 eV.", "The polarisations' onsets lie close together: their spread, from where one reaches 1 per μm to where all do, is 0.03 eV.", "Up to 9 eV, the mean ε₂, smoothed by 0.1 eV, has 5 peaks, of which the lowest in energy and the most prominent are 1.4 at 3.0 eV, 1.9 at 4.8 eV, 1.7 at 6.5 eV and 2.9 at 7.7 eV.", "The mean index rises by 0.2360 from 656 to 486 nm, for an Abbe number of 4.0, which doesn't count, since the crystal absorbs at or near those wavelengths.", "Sunlight (AM1.5G) offers 10.1 mA/cm² above the band gap of 2.23 eV, of which a film 500 nm thick on a mirror, with no reflection at its front, absorbs 7.0. With only the radiative loss of a perfect absorber with that gap, a film's efficiency would be 12.3%. That is as uncertain as the absorption near the edge.", "The shift exceeds the gap that it corrects, so the strength of the absorption near the edge is uncertain. r²SCAN+rVV10 misplaces the f levels of Ce, so the transitions from or to them are unreliable.", "Spin–orbit coupling, which is left out, narrows the band gap by 0.06 eV, and may move the onsets by as much."]}, "run_times": {"this_property": ["HSE06 single point with band energies (9 atoms, 60 k-points, bands at 4 k-points): 2.1 min on 16 vCPUs (Intel Xeon).", "r²SCAN+rVV10 single point with independent-particle optics (9 atoms, 64 k-points, 94 bands, k·p interpolation between the k-points): 49 s on 4 vCPUs (Intel Xeon).", "r²SCAN+rVV10 single point with independent-particle optics (9 atoms, 64 k-points, 1 k-point for the optics, 27 empty bands): 32 s on 4 vCPUs (Intel Xeon).", "Together these used 39 vCPU-minutes."]}}